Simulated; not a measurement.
{"formula": "Ca5In3", "space_group": "P-62m", "property": "orbital make-up of the electronic states", "method": {"name": "r²SCAN, with Löwdin's projections of the states", "program": "our DFT code", "known_error": "In our tests on 61 crystals, our DFT code and VASP agreed within 0.05 eV on a centre and 1 point on a share nine times in ten, but another choice of orbitals often changes a share by 10 to 60% of itself, and typically moves a centre by 0.1 eV, or by 0.3 for an early metal's d and 0.7 for a metal's p."}, "notes": ["Our DFT code projects the states on free atoms' orbitals, made orthogonal by Löwdin's method, and our own script averages over energy, so counts and shares are approximate.", "A shell's centre is the mean energy of the middle 80% of its filled states, over all its element's atoms, and its marks are the means around their 10% and 90% points. Its count includes its share of the bonds, so a formally empty shell has one too.", "Energies are from the Fermi level, and states are counted down to −17 eV. A shell may have gaps between its marks, so its centre is a mean and needn't be a level. Weight in a distant band can pull a mark far out, and the centre too.", "Densities of states are of both spins, and are converged to about 5%, except beside narrow peaks and in dips. Those at the Fermi level are averaged over about 0.1 eV, so beside a steep edge they take in its tail.", "The rest of the states lies in shells that aren't named, such as most elements' outer s, or in no orbital, as between the atoms. Most metals' empty p shells aren't projected on, so their neighbours' counts and shares take in part of that weight.", "The empty d shell of Ca is projected on for the shares, and not for the counts.", "The d shell of Ca is wide enough to take in part of the neighbours' states, so its weight at the Fermi level can be too high.", "These states are calculated without spin–orbit coupling, which would split In 5p."], "values": {"filled_shells": {"In 5s": {"electrons_per_atom": 1.6, "centre_eV": -5.22, "lower_mark_eV": -6.5, "upper_mark_eV": -2.6}, "In 5p": {"electrons_per_atom": 3.3, "centre_eV": -1.34, "lower_mark_eV": -3.5, "upper_mark_eV": -0.4}}, "states_at_the_fermi_level_per_eV_per_atom": 0.24, "mean_states_per_eV_per_atom_in_ranges_from_the_fermi_level": {"−1.5 to 0 eV": 0.68, "−0.3 to 0 eV": 0.33, "0 to 0.3 eV": 0.32, "0 to 1.5 eV": 0.56}, "shares_at_the_fermi_level_percent": {"In 5p": 44, "Ca 3d": 43, "In 5s": 5, "the rest": 8}, "states_at_the_fermi_level_per_eV_per_atom_of_its_element": {"Ca 3d": 0.17, "In 5s": 0.029, "In 5p": 0.29}}, "structure": {"cell": {"a": 9.004, "c": 3.437}, "sites": [["Ca", "2c", "1/3", "2/3", 0], ["Ca", "3f", 0.251, 0, 0], ["In", "3g", 0.6319, 0, 0.5]], "relaxed_in": "r²SCAN", "starting_structure": "a calculated one from the Alexandria database"}, "ground_state": {"method": "r²SCAN", "program": "our DFT code", "energy_above_hull_meV_per_atom": 31, "magnetic_order": "none"}, "notes_on_the_results": {"notes": ["Within 1.5 eV of the Fermi level the density of states, per eV and atom and averaged over about 0.1 eV, is highest (1.08) at −0.55 eV. It stays above half of that from −1.23 to −0.38 eV. Within 1.5 eV of the Fermi level it is lowest (0.23) at +0.05 eV."]}, "run_times": {"this_property": ["Our DFT code, r²SCAN single point with density of states, 2 runs (8 atoms, 250 k-points, 1,539-point k-mesh for the density of states): 25 to 26 s each on 16 vCPUs (AMD EPYC).", "Of these, the runs added for the analysis of the shells (methods run: r²SCAN) used 6.9 vCPU-minutes.", "Of these, the runs added for the analysis of the Fermi level (methods run: r²SCAN) used 6.7 vCPU-minutes.", "A calculation may also rest on runs that weren't added for it."]}}